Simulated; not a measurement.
{"material": "amorphous As₃₈Se₆₂", "family": "selector and phase-change alloys", "design": {"base": "Se", "second": "As", "second_percent": 38, "third": null, "third_percent": 0, "fourth": null, "fourth_percent": 0}, "nominal_atomic_percent": {"As": 38.0, "Se": 62.0}, "method": "One cell of this glass, which learned potentials quenched from the melt and DFT then relaxed. One cell's values scatter about the glass's. The melts were cooled under a load, which was chosen to bring six trial glasses near their measured densities. So fast a quench leaves more disorder than a real glass has, and the composition may really crystallise or unmix. VASP then calculated the cells in r²SCAN+rVV10 at one k-point, without spin. A cell counts as relaxed if no force is over 0.15 eV/Å. A learned potential proposes how the ions follow a strain or a field, and directions in which it slides are pinned. That can leave one cell's modulus a fifth too high. The moduli are Voigt's averages, an upper bound. Neighbours are counted within 0.4 Å of the sum of their covalent radii but not across four-membered rings, and their means are over the atoms. The mean bond length averages each kind of bond's median. The formation energy is from the elements' crystals and molecules, whose runs had their own cutoff and k-meshes, with no correction. The electrons' responses are plain r²SCAN's. The spectrum is of independent electrons on a finer mesh, with the empty bands raised by HSE06's shift. Tauc's line is fitted where α is 100,000 to 400,000 per cm. The index is at 1550 nm, from that spectrum alone. The index leaves out the defects' absorption, below the Tauc gap or under 0.25 eV in r²SCAN. A nearly gapless cell's index can be a fifth from the others'.", "check_against_measurements": {"summary": "Against measurements on chalcogenide films and glasses, this method's mean error, and its root-mean-square error in a change, were: density 3% low and 4% (32 cases, and 1 with no value); Young's modulus 14% low and 20% (32 cases); index 7% high and 11% (18 cases); dielectric constant κ 4% high and 24% (8 cases, and 2 with no value); Tauc gap 22% low and 29% (27 cases). Over amorphous materials of all sorts, they were 1% high and 2% for 50 bond lengths, and 1% high and 13% for 53 coordination numbers. Between like materials the Tauc gap did no better than predicting no change. There were too few cases to judge dielectric constant κ. No formation energy or thermal conductivity was compared.", "properties": {"density": {"bar": "met", "least_change_taken_as_resolved": "10%"}, "Young's modulus": {"bar": "missed, with an error in a change of 20%, against a bar of 13% and 44% for predicting no change", "least_change_taken_as_resolved": "22%"}, "refractive index": {"bar": "missed, with an error in a change of 11%, against a bar of 3.5% and 22% for predicting no change", "least_change_taken_as_resolved": "13%"}, "mean bond length": {"bar": "missed, with an error in a change of 2.7% among films, against a bar of 2% and 22% for predicting no change", "least_change_taken_as_resolved": "4%"}, "mean coordination number": {"bar": "missed, with an error in a change of 13% (15% among films), against a bar of 10% and 69% for predicting no change", "least_change_taken_as_resolved": "17%"}}, "failed": {"Tauc gap, between like materials": "an error in a change of 29%, against a bar of 9% and 24% for predicting no change"}}, "atoms_in_the_cell": {"As": 38, "Se": 62}, "density_g_per_cm3": 4.408, "youngs_modulus_gpa": 13.688, "mean_coordination": 2.38, "mean_bond_length_angstrom": 2.424, "formation_energy_ev_per_atom": -0.028, "static_dielectric_constant": 11.386, "refractive_index": 2.896, "tauc_gap_ev": 1.432, "bulk_modulus_gpa": 11.928, "shear_modulus_gpa": 5.229, "electronic_dielectric_constant": 7.969, "hse06_gap_between_levels_at_gamma_ev": 1.543, "failures": [], "structure_from_the_learned_potential": {"cubic_cell_side_angstrom": 14.267, "positions_angstrom": {"As": [[12.878, 5.548, 13.209], [10.041, 0.05, 10.099], [4.78, 8.148, 2.998], [7.696, 11.816, 9.533], [9.57, 4.977, 0.996], [13.832, 13.217, 0.59], [3.803, 9.572, 13.954], [3.024, 5.256, 1.76], [9.919, 7.281, 8.388], [12.89, 8.065, 4.021], [6.592, 0.206, 12.326], [4.594, 0.547, 5.452], [3.298, 8.22, 5.024], [10.254, 10.109, 6.003], [1.344, 11.007, 6.764], [3.489, 5.907, 11.394], [3.776, 3.375, 8.571], [0.913, 3.246, 3.306], [9.156, 1.301, 14.11], [4.961, 11.741, 4.106], [12.701, 9.223, 0.894], [6.598, 3.148, 6.761], [8.233, 11.594, 3.097], [7.13, 8.422, 10.605], [7.06, 10.427, 14.021], [0.561, 10.184, 12.067], [8.613, 4.176, 4.108], [3.112, 13.346, 8.323], [10.011, 6.802, 12.146], [5.216, 6.607, 7.993], [8.514, 0.082, 7.939], [11.602, 3.377, 6.133], [0.374, 3.956, 8.068], [12.844, 2.759, 11.5], [10.722, 12.059, 2.993], [2.845, 13.767, 14.056], [12.276, 1.272, 3.122], [13.158, 13.095, 11.022]], "Se": [[11.322, 3.621, 13.142], [2.366, 3.993, 10.439], [0.644, 8.08, 8.517], [0.365, 8.045, 10.833], [9.001, 12.488, 11.402], [10.549, 8.58, 4.191], [9.172, 9.059, 11.796], [0.328, 8.497, 13.798], [12.567, 10.974, 12.103], [13.308, 5.247, 10.914], [12.417, 1.157, 5.498], [7.934, 8.653, 8.316], [8.357, 9.672, 1.644], [8.245, 5.964, 13.511], [9.279, 5.719, 10.122], [5.974, 10.554, 10.64], [4.982, 11.427, 0.713], [8.164, 1.965, 11.941], [11.31, 12.136, 5.313], [5.235, 3.724, 13.316], [2.087, 0.004, 10.313], [4.143, 13.823, 3.277], [3.812, 7.612, 9.724], [8.567, 2.456, 7.966], [14.023, 13.915, 2.936], [3.404, 12.935, 11.785], [7.282, 14.142, 0.409], [11.83, 0.207, 12.413], [1.301, 13.403, 6.692], [5.554, 12.713, 6.196], [3.57, 5.192, 6.984], [7.682, 5.207, 6.103], [10.186, 0.121, 2.654], [1.366, 5.594, 3.502], [2.716, 10.57, 4.69], [13.452, 1.89, 8.544], [8.198, 3.005, 1.272], [8.006, 10.536, 5.245], [11.471, 2.73, 9.512], [11.755, 13.045, 9.013], [8.375, 6.13, 2.751], [13.614, 3.281, 1.438], [6.485, 13.928, 9.21], [12.461, 7.02, 1.862], [12.907, 9.261, 7.835], [3.025, 2.843, 2.205], [0.777, 0.609, 13.581], [5.24, 8.449, 6.444], [11.004, 4.519, 4.128], [2.854, 8.414, 1.581], [4.545, 1.659, 12.48], [13.82, 10.009, 2.89], [0.58, 4.35, 13.974], [4.989, 5.751, 3.053], [11.318, 8.917, 9.531], [5.858, 8.32, 13.728], [6.568, 1.766, 4.762], [5.713, 5.026, 11.4], [1.591, 11.881, 0.796], [2.021, 2.364, 7.219], [13.558, 4.759, 6.066], [2.759, 10.952, 8.658]]}}, "structure_relaxed_by_dft": {"cubic_cell_side_angstrom": 14.288, "positions_angstrom": {"As": [[12.925, 5.524, 13.18], [10.006, 0.023, 10.081], [4.861, 8.193, 3.045], [7.592, 11.877, 9.471], [9.635, 4.965, 1.014], [13.895, 13.236, 0.381], [3.826, 9.645, 14.016], [3.057, 5.365, 1.725], [9.941, 7.221, 8.43], [12.908, 8.027, 4.0], [6.574, 0.233, 12.361], [4.649, 0.539, 5.455], [3.344, 8.211, 5.069], [10.28, 10.099, 6.023], [1.163, 10.96, 6.925], [3.482, 5.895, 11.424], [3.826, 3.372, 8.618], [0.985, 3.312, 3.292], [9.188, 1.271, 14.191], [4.897, 11.664, 4.234], [12.763, 9.282, 0.885], [6.634, 3.085, 6.774], [8.213, 11.597, 3.126], [7.13, 8.454, 10.601], [7.119, 10.461, 13.991], [0.526, 10.253, 12.034], [8.663, 4.163, 4.169], [2.934, 13.378, 8.367], [10.044, 6.89, 12.183], [5.192, 6.596, 8.065], [8.513, 0.072, 7.907], [11.718, 3.301, 6.094], [0.404, 3.85, 8.106], [12.798, 2.705, 11.481], [10.688, 12.134, 3.079], [2.92, 13.783, 14.063], [12.172, 1.265, 2.991], [13.162, 13.101, 10.946]], "Se": [[11.329, 3.6, 13.166], [2.377, 3.969, 10.473], [0.671, 8.054, 8.531], [0.323, 8.09, 10.848], [8.945, 12.466, 11.34], [10.58, 8.657, 4.135], [9.155, 9.128, 11.811], [0.356, 8.571, 13.789], [12.537, 10.988, 12.036], [13.332, 5.222, 10.891], [12.619, 1.168, 5.339], [7.979, 8.646, 8.318], [8.501, 9.76, 1.574], [8.325, 6.163, 13.667], [9.244, 5.741, 10.206], [5.905, 10.54, 10.564], [5.08, 11.487, 0.687], [8.227, 1.937, 12.016], [11.251, 12.189, 5.421], [5.286, 3.76, 13.35], [2.091, 0.088, 10.423], [4.303, 13.774, 3.295], [3.736, 7.607, 9.736], [8.673, 2.458, 7.893], [13.859, 13.856, 2.75], [3.482, 12.972, 11.74], [7.276, 14.168, 0.433], [11.866, 0.204, 12.386], [1.062, 13.349, 6.804], [5.44, 12.687, 6.329], [3.561, 5.188, 7.009], [7.618, 5.191, 6.112], [10.007, 0.145, 2.843], [1.4, 5.67, 3.497], [2.637, 10.558, 4.797], [13.423, 1.797, 8.519], [8.232, 3.016, 1.293], [8.019, 10.518, 5.248], [11.466, 2.703, 9.457], [11.737, 13.054, 8.959], [8.449, 6.098, 2.783], [13.696, 3.335, 1.417], [6.455, 14.044, 9.223], [12.443, 7.065, 1.806], [12.895, 9.14, 7.792], [3.071, 2.942, 2.114], [0.895, 0.673, 13.551], [5.287, 8.418, 6.49], [11.073, 4.486, 4.132], [2.902, 8.521, 1.681], [4.567, 1.725, 12.461], [13.916, 9.96, 2.91], [0.619, 4.324, 13.932], [5.031, 5.797, 3.043], [11.337, 8.888, 9.527], [5.86, 8.367, 13.745], [6.662, 1.695, 4.78], [5.738, 5.082, 11.456], [1.667, 11.984, 0.869], [2.119, 2.287, 7.287], [13.637, 4.753, 6.124], [2.515, 11.0, 8.85]]}}, "run_times": ["melt and quench on a learned NEP in LAMMPS, and an anneal on PET-MAD-S 1.6, 6 runs (100 atoms): 657 to 1,009 s each on 4 vCPUs (AMD EPYC, Intel Xeon).", "r²SCAN+rVV10 relaxation in VASP, 6 runs (100 atoms): 292 to 2,862 s each on 16 vCPUs (AMD EPYC, Intel Xeon).", "r²SCAN response to a field in VASP, 3 runs (100 atoms): 1,009 to 1,067 s each on 16 vCPUs (Intel Xeon).", "r²SCAN+rVV10 force constants in VASP, 3 runs (100 atoms): 443 to 638 s each on 16 vCPUs (AMD EPYC, Intel Xeon).", "r²SCAN+rVV10 elastic constants in VASP, 6 runs (100 atoms): 639 to 935 s each on 16 vCPUs (AMD EPYC, Intel Xeon).", "HSE06 levels in VASP, 4 runs (100 atoms): 150 to 204 s each on 16 vCPUs (Intel Xeon).", "r²SCAN optical spectrum in VASP, 4 runs (100 atoms): 371 to 1,327 s each on 16 vCPUs (AMD EPYC, Intel Xeon).", "r²SCAN response to a field in VASP, with no result: 55 s on 16 vCPUs (Intel Xeon)."]}